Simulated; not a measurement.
{"formula": "Li2WBr6", "space_group": "R-3", "property": "magnetic ground state among collinear orders", "method": {"name": "r²SCAN+U+rVV10 (U = 3 eV on W)", "program": "dft", "known_error": "On oxides and halides with a U in our tests, it told rightly whether a magnet has a net moment or is an antiferromagnet in 158 of 184, missed measured ordered moments by 0.3 μB on average, and gave an order to 10 of 11 that really have none. Its competing phases and elements may have used any of our builds. Put on one zero, their energies agreed within 0.13 meV per atom in nine of ten, but about one magnetic run in fifty ended in another state."}, "notes": ["The moments are spins alone, and a site's is that within a sphere whose radius is about 0.4 of its atom's shortest bond. That holds only a third to three quarters of a 4d or 5d ion's spin.", "The values with spin–orbit coupling rest on a further run, with no atom moved and the spins started along c. All the others leave it out.", "The magnetic orders were compared without spin–orbit coupling, which is strong on W, and can change which is lowest."], "caution": "Some of these results are doubtful; see the notes after them.", "structure": {"cell": {"a": 6.597, "c": 18.393}, "sites": [["Li", "6c", 0, 0, 0.3323], ["W", "3a", 0, 0, 0], ["Br", "18f", 0.0027, 0.3183, 0.0804]], "relaxed_in": "r²SCAN+U+rVV10 (U = 3 eV on W)", "starting_structure": "a calculated one, made by putting other elements into a structure from the Materials Project or the Crystallography Open Database and relaxing it with the learned potential PET-OMat"}, "values": {"magnetic_order": "ferromagnetic", "kind_of_order_is_decided_in_this_method": false, "net_moment_μB_per_formula_unit": 2.0, "magnetisation_T": 0.1, "site_moments_μB": {"W": 1.42}, "with_spin_orbit": {"sizes_of_spin_moments_μB": {"W": 1.37}, "net_spin_moment_μB_per_formula_unit": 1.95}, "without_it_on_the_same_k_points": {"sizes_of_spin_moments_μB": {"W": 1.42}, "net_spin_moment_μB_per_formula_unit": 2.0}, "list_of_orders": [{"order": "spins opposed in 2/3 of the W–W pairs at 6.60 Å and 1/3 at 7.22 Å", "energy_meV_per_magnetic_atom": -0.1}, {"order": "parallel spins", "energy_meV_per_magnetic_atom": 0}, {"order": "spins opposed in 2/3 of the W–W pairs at 6.60 Å and 2/3 at 7.22 Å", "energy_meV_per_magnetic_atom": 0.7}, {"order": "spins opposed in 1/3 of the W–W pairs at 6.60 Å and 2/3 at 7.22 Å", "energy_meV_per_magnetic_atom": 1.2}]}, "ground_state": {"method": "r²SCAN+U+rVV10", "program": "dft", "energy_above_hull_meV_per_atom": 0}, "notes_on_the_results": {"notes": ["By their coarse meshes of k-points, the list's energies can be several meV off.", "The magnetic order is undecided, since the lowest states are too close to rank with confidence. One of them has opposed spins and no net moment, and the values are for another.", "No state is clearly lower than this one, of those found from ten collinear starts. The list's distances and energies, per W, are from rougher runs with fewer k-points, on the structure relaxed from parallel spins. With the full k-points, and relaxed only where that promised a gain, the best other state lies 0.2 meV per W lower. That is so slight that parallel spins are shown by convention. The gap depends on the order: in r²SCAN+U+rVV10 and on the same k-points, another state, with opposed spins and no net moment, has a gap that is 0.26 eV wider. The list leaves out further states, from +2.4 up.", "The electrons with a U may settle in several states, and this is the lowest that a search found in this cell.", "The gap in r²SCAN+U+rVV10 may be too narrow, but a U on Mo or W can also open a gap in a crystal that is really a metal."]}}